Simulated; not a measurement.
{"property": "binding of a point defect to a dislocation", "host": "GaP", "host_structure": "zinc-blende", "dislocation": "perfect screw dislocation", "burgers_vector": "1/2⟨110⟩, 3.86 Å long", "line": "⟨110⟩", "form": "glide set, reconstructed with a double period, which in r²SCAN lies 0.04 eV/Å above the lowest form found", "defect": "Ti in place of Ga", "series": ["Substitutes for Ga, and its vacancy, at the perfect screw dislocation (glide set) in GaP, by defect", "Ti in place of Ga at the dislocations of GaP, by dislocation"], "definition": "The defect's energy in the perfect crystal less that at its best place found at the core, each over the same cell without it, so that a positive value means attraction. The defect is defined by the atoms added and removed, and may take any shape. The main value has the Fermi level at the middle of each method's own gap, and on each side the charge that HSE06 makes stable there, among those found. The cores' own bands keep their filling.", "cell": "A periodic cell of 576 atoms, 15.4 Å long along the line, has two straight dislocations of opposite sign. Each lies 19 Å from the nearest other, and the cell was strained to cancel its mean stress, except along the line. They were begun undissociated, and the cell is too small for widely split partials. One dislocation takes the defect.", "method": "Plane-wave PAW DFT in our DFT code, at 0 K, with no vibrations or spin–orbit coupling. Every run has a cutoff of 330 eV (the middle of its fade, and below the program's default for many elements) and Gaussian smearing of 0.01 eV. r²SCAN relaxed the structures, at its own lattice. The values in HSE06 and a dielectric-dependent r²SCAN hybrid (10.7% exact exchange, which is 1/ε∞ in r²SCAN) are single points on those. Each supercell's energy follows our DFT code's search for lower electronic states, magnetic ones included. The reference is a perfect supercell of 576 atoms with the same length along the line. Forces are under 0.02 eV/Å, at the k-point (¼, ¼, ¼). Charged cells have Kumagai and Oba's correction, with r²SCAN's static permittivity (a mean of 11.4), and the two cells are aligned by the potential at the atoms farthest from the cores. A charge counts only where our own test finds its carriers bound to the defect, and not spread through the cell or along a core. A carrier that only a hybrid's own relaxation would trap is missed.", "search": "At the core the learned potential PET-MAD made 63 relaxations, from unlike sites and from random leaps. At each charge of the main search another learned potential relaxed 43 starts. DFT relaxed 15 structures: the lowest of those and some sites picked for their strain or bonding, and at other charges its own lowest. The perfect crystal was searched likewise, with 3 in DFT.", "known_errors": "This kind of calculation missed its small check against measurements. In Si, r²SCAN binds neutral O 44% and neutral B 90% more strongly than measured, and neutral Au 53% more weakly, though measurements average over sites. A weaker check of sites, mostly against images of nitride alloys, passed with 9 of 10: in eight cases in GaN, AlN and diamond (four from one experiment) r²SCAN puts the solute on the observed side of the core, as its size alone would, and in GaN it picks the dislocation that gathers more Al, but not the one that gathers more Mg. Binding energies in other hosts, and the charge levels, are unchecked. In 15 repeats, a cell with 1.8 times the atoms changed r²SCAN's binding by 0.025 eV (3%) on average, and by up to 0.08 eV (20%) for a charged dopant in GaAs. In 5, a longer line changed it by 0.016 eV (1%) on average. In 29 random cases, two searches from different seeds, one twice as wide and neither with exchanges of atoms, gave main values within 0.05 eV in 25. For a vacancy and an interstitial in SiC they differed by 0.6 and 0.7 eV (19 and 66%). In 6 cases the energy at some charge differed by over 0.1 eV, so the other charges and the levels are less sure. On 67 bindings in 14 semiconductors, r²SCAN in VASP differed by 0.024 eV (2%) on average, and at most by 0.18 eV (43%), for Cu in InP. That leaves out five in which VASP ended in another spin state, and those in which it gave no value. In 58 tests of r²SCAN, PBEsol and RPBE on small cells, these settings gave forces within 0.5% of those at 600 eV with the default cores.", "charge": {"at_the_core": 0, "in_the_perfect_crystal": 0}, "binding_energy_eV": {"r²SCAN": 0.76, "HSE06": 0.77, "dielectric-dependent r²SCAN hybrid": 0.77}, "agreement": "All find attraction. They span 0.01 eV, or 1% of their mean size.", "by_charge": {"+1": {"r²SCAN at the core": "4 P at 2.34–2.52 Å, 0.0 μB", "r²SCAN in the perfect crystal": "4 P at 2.39 Å, 0.0 μB", "binding_eV": {"r²SCAN": 0.52, "HSE06": 0.53}}, "0": {"r²SCAN at the core": "4 P at 2.47–2.48 Å, 1.0 μB", "r²SCAN in the perfect crystal": "4 P at 2.42 Å, 1.0 μB", "binding_eV": {"r²SCAN": 0.76, "HSE06": 0.77}}, "−1": {"r²SCAN at the core": "4 P at 2.47–2.50 Å, 2.0 μB", "r²SCAN in the perfect crystal": "4 P at 2.43–2.44 Å, 2.0 μB", "binding_eV": {"r²SCAN": 0.89, "HSE06": 0.88}}}, "charge_levels": {"about": "Transitions between the charges that count, in eV above the perfect crystal's valence edge, so with no shallow, hydrogen-like ones. HSE06 has only the charges that r²SCAN makes stable, or nearly so, in or near its gap, at the core or in the crystal. The core's are given only within the window in which the clean core stays neutral, as judged by the clean array's bands and by opening a bond to trap two carriers. Here it's narrowed by a deeper trap, which separate runs found by relaxing a guest's charged form without the guest.", "r²SCAN": {"crystal's_gap": 1.85, "in_the_perfect_crystal": {"+1/0": 0.57, "0/−1": 1.27}, "window": [0.16, 1.29], "at_the_core": {"+1/0": 0.33, "0/−1": 1.14}, "binding_eV_with_the_Fermi_level_at_the_window's_ends": [0.52, 0.89]}, "HSE06": {"crystal's_gap": 2.23, "in_the_perfect_crystal": {"+1/0": 0.57, "0/−1": 1.56}, "window": [0.4, 1.68], "at_the_core": {"0/−1": 1.45}, "binding_eV_with_the_Fermi_level_at_the_window's_ends": [0.6, 0.88]}}, "by_place": {"about": "r²SCAN's binding at each unlike place that it relaxed, with the charge 0 there and in the perfect crystal.", "columns": ["x from the core's middle (Å)", "y", "the clean site's volume (% over the crystal's)", "nearest atoms", "binding (eV)"], "rows": [[2.4, 0.6, 6.1, "4 P at 2.47–2.48 Å", 0.76], [0.3, -2.5, 6.3, "4 P at 2.46–2.49 Å", 0.73], [-3.0, -2.4, 2.1, "4 P at 2.36–2.54 Å", 0.51], [1.2, 3.6, 2.1, "4 P at 2.36–2.54 Å", 0.5], [-3.0, -2.4, 2.4, "4 P at 2.39–2.55 Å", 0.47], [-4.2, 0.6, -3.0, "4 P at 2.38–2.45 Å", 0.3], [9.4, -8.9, 0.2, "4 P at 2.42–2.43 Å", 0.03, "between the dislocations"], [-1.1, 0.7, 8.3, "3 P + 1 Ga at 2.39–2.71 Å", -0.01]]}, "structures_in_r²SCAN": {"about": "Of the main states. Atoms are given in Å from the guest, with z along the line, and at the core y normal to {111}. The crystal's nearest neighbours are 2.36 Å apart. A Löwdin charge depends on its basis, and suits only a comparison of the two places.", "clean_core": {"period_ang": 7.71, "in_7.71_ang_of_line": {"rings_of_3_4_5_or_7_atoms": {"5": 4, "7": 8}, "atoms_without_their_four_usual_neighbours": {"Ga bonded to 1 Ga and 3 P": 2, "P bonded to 3 Ga and 1 P": 2}}, "shortest_and_longest_bonds_ang": {"Ga–P": [2.3, 2.52], "P–P": [2.3, 2.3], "Ga–Ga": [2.62, 2.62]}, "least_and_greatest_bond_angle_deg": [91, 127]}, "at_the_core": {"ang_from_the_core's_middle": 2.5, "clean_site's_Voronoi_volume_percent_over_the_crystal's": 6.1, "clean_site's_neighbours": {"P": 4}, "electron's_potential_energy_at_the_clean_site_over_the_far_atoms'_eV": -0.2, "nearest_atoms": "4 P at 2.47–2.48 Å", "ang_off_its_site": 0.2, "host_atoms_that_moved_over_0.3_bonds": 0, "Lowdin_charge_e": 0.94, "moment_added_to_the_cell_muB": 1.0, "guest's_Hirshfeld_moment_muB": 0.88, "atoms": ["Ti 0.00 0.00 0.00", "P 0.03 2.30 0.90", "P 1.19 -0.81 2.01", "P 1.38 -0.99 -1.80", "P -1.93 -1.05 -1.15", "Ga -1.15 3.06 -0.96", "Ga -3.42 0.07 0.38", "Ga 0.24 -0.12 -3.64", "P 0.04 2.21 -3.03", "Ga 1.32 -3.19 1.66", "Ga 2.26 3.08 0.63", "Ga 3.54 -0.09 -1.72", "Ga -2.02 -3.35 -0.70", "P -1.91 -1.02 -3.42", "Ga 3.45 -0.06 2.12", "Ga 0.27 -0.06 4.10", "P -3.37 2.33 -0.48", "Ga 1.37 -3.32 -2.19"]}, "in_the_perfect_crystal": {"nearest_atoms": "4 P at 2.42 Å", "ang_off_its_site": 0.0, "host_atoms_that_moved_over_0.3_bonds": 0, "Lowdin_charge_e": 0.92, "moment_added_to_the_cell_muB": 1.0, "guest's_Hirshfeld_moment_muB": 0.82, "relaxation_volume_from_the_cell's_pressure_ang3": 5.9, "atoms": ["Ti 0.00 0.00 0.00", "P -0.02 2.42 0.00", "P 1.16 -0.82 -1.97", "P 1.16 -0.82 1.97", "P -2.29 -0.79 0.00", "Ga 0.00 0.00 3.86", "Ga 0.00 0.00 -3.86", "Ga 2.23 3.15 0.00", "Ga -2.23 -3.16 0.00", "Ga -1.13 3.18 -1.94", "Ga -1.13 3.18 1.94", "Ga -3.37 0.00 -1.94", "Ga -3.37 0.00 1.94", "Ga 3.37 -0.01 -1.94", "Ga 3.37 -0.01 1.94", "Ga 1.13 -3.17 1.94", "Ga 1.13 -3.17 -1.94"]}}, "run_times": ["r²SCAN relaxation of the host alone in the dipole's cell, with a search for lower electronic states, in our DFT code (576 atoms): 46 s on one H200.", "a search of a defect's sites and shapes, with the learned potential PET-MAD, 2 runs (576 atoms): 205 to 288 s each on 16 vCPUs (AMD EPYC 9755).", "r²SCAN relaxation of the defect in the dipole's cell, with a search for lower electronic states, in our DFT code, 15 runs (576 atoms): 91 to 162 s each on one H100.", "relaxations with a learned potential, and not DFT, 6 runs (576 atoms): 4 to 5 s each on one shared H100.", "HSE06 single point of the defect in the dipole's cell, with a search for lower electronic states, in our DFT code, 3 runs (576 atoms): 169 to 378 s each on one H100.", "HSE06 single point of the host alone in the dipole's cell, with a search for lower electronic states, in our DFT code (576 atoms): 79 s on one H200.", "r²SCAN relaxation of carriers that the clean core traps, in the dipole's cell, with a search for lower electronic states, in our DFT code, 4 runs (576 atoms): 43 to 82 s each on one H200.", "HSE06 single point of carriers that the clean core traps, in the dipole's cell, with a search for lower electronic states, in our DFT code (576 atoms): 101 s on one H100.", "HSE06 single point of carriers that the clean core traps, in the dipole's cell, with a search for lower electronic states, in our DFT code, 2 runs (576 atoms): 78 to 92 s each on one H200.", "dielectric-dependent r²SCAN hybrid single point of the defect in the dipole's cell, with a search for lower electronic states, in our DFT code (576 atoms): 290 s on one H100.", "dielectric-dependent r²SCAN hybrid single point of the host alone in the dipole's cell, with a search for lower electronic states, in our DFT code (576 atoms): 114 s on one H200.", "r²SCAN relaxation of the host alone in the perfect supercell, with a search for lower electronic states, in our DFT code (576 atoms): 35 s on one H200.", "r²SCAN relaxation of the defect in the perfect supercell, with a search for lower electronic states, in our DFT code, 3 runs (576 atoms): 80 to 112 s each on one H100.", "HSE06 single point of the defect in the perfect supercell, with a search for lower electronic states, in our DFT code, 3 runs (576 atoms): 114 to 627 s each on one H100.", "HSE06 single point of the host alone in the perfect supercell, with a search for lower electronic states, in our DFT code (576 atoms): 79 s on one H200.", "dielectric-dependent r²SCAN hybrid single point of the defect in the perfect supercell, with a search for lower electronic states, in our DFT code (576 atoms): 285 s on one H100.", "dielectric-dependent r²SCAN hybrid single point of the host alone in the perfect supercell, with a search for lower electronic states, in our DFT code (576 atoms): 112 s on one H200."]}